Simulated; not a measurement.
{"series": "Crystals in I4/mmm with 2 Ag, 1 Sr and 2 X in the primitive cell: Hall coefficients", "what_changes": "the element X, and at times its site or the structure's type", "about": "These values are gathered from the members' own records, and the series may have further members that aren't given here. A pair of members is compared in the methods that have both. The methods disagree on it if two put it in opposite orders, each by more than any stated margin, and it's otherwise too close to tell if one is within that margin. Signs are counted likewise. A percentage is null where the mean size is within the margin. Agreement between methods doesn't show that they're right.", "quantities": [{"quantity": "the mean weak-field Hall coefficient at 295 K, for equal mean free paths, in 1e-10 m³/C", "methods_and_checks": ["Plane-wave PAW DFT, on perfect crystals at zero pressure, some of which may really be disordered, or stable only at another pressure or temperature. The main method is r²SCAN. Every method takes the main one's 0 K lattice. The transport is semiclassical, and the scattering isn't calculated: all states are assumed to have equal paths. The mean is a third of the Hall tensor's trace, and is negative for electrons. Our Hall coefficients missed their lab check, which was fixed beforehand for equal paths. In 15 nonmagnetic compounds at room temperature, two of them silicides and none an aluminide, the main method's differed from the measured ones by a median 59%, with one sign wrong, and 5 of 14 elements' signs were wrong too. For equal times the compounds' differed by 57%, with no sign wrong. With the phonons' own scattering they differed by 39%, with no sign wrong, in the 14 that gave a value. Most of the measurements are of films or were read off figures, and three doubtful ones were left out. Other studies of three of our worst misses, which we looked for only afterwards, differ from those used by up to tenfold and lie nearer to ours, so these figures may overstate our errors up to twofold."], "members": [{"member": "SrAg2Si2 (I4/mmm)", "note": "In HSE06 the program warned of a possible lower state, with a gap or unpaired spins, though true metals can get that warning too. None was searched for. For a field along at least one axis, the Hall coefficient's sign depends on the scattering. In r²SCAN its bands' parts of the mean Hall coefficient for equal paths nearly cancel, so unequal scattering could change even its sign.", "r²SCAN": -0.44, "PBEsol": -0.504, "LAK": -0.368, "HSE06": -0.454, "r²SCAN with spin–orbit coupling": -0.441}, {"member": "SrAg2Ge2 (I4/mmm)", "note": "In HSE06 the program warned of a possible lower state, with a gap or unpaired spins, though true metals can get that warning too. None was searched for. For a field along at least one axis, the Hall coefficient's sign depends on the scattering. In r²SCAN its bands' parts of the mean Hall coefficient for equal paths nearly cancel, so unequal scattering could change even its sign.", "r²SCAN": -0.086, "PBEsol": 0.279, "LAK": -0.42, "HSE06": -0.285, "r²SCAN with spin–orbit coupling": -0.103}], "agreement": {"margin": 0.05, "all methods": {"on_each_member's_sign": {"agree": 1, "disagree": 1}, "on_each_pair's_order": {"agree": 0, "disagree": 1}}, "PBEsol against r²SCAN": {"on_each_member's_sign": {"agree": 1, "disagree": 1}, "on_each_pair's_order": {"agree": 1, "disagree": 0}, "mean_difference": 0.15, "mean_absolute_difference_as_percent_of_the_mean_size": 81.6, "mean_absolute_difference_in_changes_between_members_as_percent_of_their_mean_size": 121.2}, "LAK against r²SCAN": {"on_each_member's_sign": {"agree": 2, "disagree": 0}, "on_each_pair's_order": {"agree": 0, "disagree": 1}, "mean_difference": -0.131, "mean_absolute_difference_as_percent_of_the_mean_size": 77.2, "mean_absolute_difference_in_changes_between_members_as_percent_of_their_mean_size": 114.7}, "HSE06 against r²SCAN": {"on_each_member's_sign": {"agree": 2, "disagree": 0}, "on_each_pair's_order": {"agree": 1, "disagree": 0}, "mean_difference": -0.106, "mean_absolute_difference_as_percent_of_the_mean_size": 40.5, "mean_absolute_difference_in_changes_between_members_as_percent_of_their_mean_size": 52.3}, "r²SCAN with spin–orbit coupling against r²SCAN": {"on_each_member's_sign": {"agree": 2, "disagree": 0}, "on_each_pair's_order": {"agree": 1, "disagree": 0}, "mean_difference": -0.009, "mean_absolute_difference_as_percent_of_the_mean_size": 3.4, "mean_absolute_difference_in_changes_between_members_as_percent_of_their_mean_size": 4.5}}}, {"quantity": "the mean weak-field Hall coefficient at 295 K, for equal relaxation times, in 1e-10 m³/C", "methods_and_checks": ["Plane-wave PAW DFT, on perfect crystals at zero pressure, some of which may really be disordered, or stable only at another pressure or temperature. The main method is r²SCAN. Every method takes the main one's 0 K lattice. The transport is semiclassical, and the scattering isn't calculated: all states are assumed to have equal times. The mean is a third of the Hall tensor's trace, and is negative for electrons. Our Hall coefficients missed their lab check, which was fixed beforehand for equal paths. In 15 nonmagnetic compounds at room temperature, two of them silicides and none an aluminide, the main method's differed from the measured ones by a median 59%, with one sign wrong, and 5 of 14 elements' signs were wrong too. For equal times the compounds' differed by 57%, with no sign wrong. With the phonons' own scattering they differed by 39%, with no sign wrong, in the 14 that gave a value. Most of the measurements are of films or were read off figures, and three doubtful ones were left out. Other studies of three of our worst misses, which we looked for only afterwards, differ from those used by up to tenfold and lie nearer to ours, so these figures may overstate our errors up to twofold."], "members": [{"member": "SrAg2Si2 (I4/mmm)", "note": "In HSE06 the program warned of a possible lower state, with a gap or unpaired spins, though true metals can get that warning too. None was searched for. For a field along at least one axis, the Hall coefficient's sign depends on the scattering. In r²SCAN its bands' parts of the mean Hall coefficient for equal paths nearly cancel, so unequal scattering could change even its sign.", "r²SCAN": -0.712, "PBEsol": -0.698, "LAK": -0.681, "HSE06": -0.769, "r²SCAN with spin–orbit coupling": -0.7}, {"member": "SrAg2Ge2 (I4/mmm)", "note": "In HSE06 the program warned of a possible lower state, with a gap or unpaired spins, though true metals can get that warning too. None was searched for. For a field along at least one axis, the Hall coefficient's sign depends on the scattering. In r²SCAN its bands' parts of the mean Hall coefficient for equal paths nearly cancel, so unequal scattering could change even its sign.", "r²SCAN": -0.804, "PBEsol": -0.547, "LAK": -0.936, "HSE06": -0.911, "r²SCAN with spin–orbit coupling": -0.802}], "agreement": {"margin": 0.05, "all methods": {"on_each_member's_sign": {"agree": 2, "disagree": 0}, "on_each_pair's_order": {"agree": 0, "disagree": 1}}, "PBEsol against r²SCAN": {"on_each_member's_sign": {"agree": 2, "disagree": 0}, "on_each_pair's_order": {"agree": 0, "disagree": 1}, "mean_difference": 0.136, "mean_absolute_difference_as_percent_of_the_mean_size": 17.9, "mean_absolute_difference_in_changes_between_members_as_percent_of_their_mean_size": 264.1}, "LAK against r²SCAN": {"on_each_member's_sign": {"agree": 2, "disagree": 0}, "on_each_pair's_order": {"agree": 1, "disagree": 0}, "mean_difference": -0.0505, "mean_absolute_difference_as_percent_of_the_mean_size": 10.8, "mean_absolute_difference_in_changes_between_members_as_percent_of_their_mean_size": 177.2}, "HSE06 against r²SCAN": {"on_each_member's_sign": {"agree": 2, "disagree": 0}, "on_each_pair's_order": {"agree": 1, "disagree": 0}, "mean_difference": -0.082, "mean_absolute_difference_as_percent_of_the_mean_size": 10.8, "mean_absolute_difference_in_changes_between_members_as_percent_of_their_mean_size": 54.3}, "r²SCAN with spin–orbit coupling against r²SCAN": {"on_each_member's_sign": {"agree": 2, "disagree": 0}, "on_each_pair's_order": {"agree": 1, "disagree": 0}, "mean_difference": 0.007, "mean_absolute_difference_as_percent_of_the_mean_size": 0.9, "mean_absolute_difference_in_changes_between_members_as_percent_of_their_mean_size": 10.9}}}, {"quantity": "the transverse magnetoresistance at 295 K, in 10 T and for a path of 10 nm, in %", "methods_and_checks": ["Plane-wave PAW DFT, on perfect crystals at zero pressure, some of which may really be disordered, or stable only at another pressure or temperature. The main method is r²SCAN. Every method takes the main one's 0 K lattice. The transport is semiclassical, and the scattering isn't calculated: all states are assumed to have equal paths. It's a mean over three axes at right angles, and has no lab check."], "members": [{"member": "SrAg2Si2 (I4/mmm)", "note": "In HSE06 the program warned of a possible lower state, with a gap or unpaired spins, though true metals can get that warning too. None was searched for.", "r²SCAN": 0.44, "PBEsol": 0.47, "LAK": 0.41, "HSE06": 0.43, "r²SCAN with spin–orbit coupling": 0.43}, {"member": "SrAg2Ge2 (I4/mmm)", "note": "In HSE06 the program warned of a possible lower state, with a gap or unpaired spins, though true metals can get that warning too. None was searched for.", "r²SCAN": 0.7, "PBEsol": 0.8, "LAK": 0.61, "HSE06": 0.65, "r²SCAN with spin–orbit coupling": 0.69}], "agreement": {"margin": 0.01, "all methods": {"on_each_member's_sign": {"agree": 2, "disagree": 0}, "on_each_pair's_order": {"agree": 1, "disagree": 0}}, "PBEsol against r²SCAN": {"on_each_member's_sign": {"agree": 2, "disagree": 0}, "on_each_pair's_order": {"agree": 1, "disagree": 0}, "mean_difference": 0.065, "mean_absolute_difference_as_percent_of_the_mean_size": 11.4, "mean_absolute_difference_in_changes_between_members_as_percent_of_their_mean_size": 26.9}, "LAK against r²SCAN": {"on_each_member's_sign": {"agree": 2, "disagree": 0}, "on_each_pair's_order": {"agree": 1, "disagree": 0}, "mean_difference": -0.06, "mean_absolute_difference_as_percent_of_the_mean_size": 10.5, "mean_absolute_difference_in_changes_between_members_as_percent_of_their_mean_size": 23.1}, "HSE06 against r²SCAN": {"on_each_member's_sign": {"agree": 2, "disagree": 0}, "on_each_pair's_order": {"agree": 1, "disagree": 0}, "mean_difference": -0.03, "mean_absolute_difference_as_percent_of_the_mean_size": 5.3, "mean_absolute_difference_in_changes_between_members_as_percent_of_their_mean_size": 15.4}, "r²SCAN with spin–orbit coupling against r²SCAN": {"on_each_member's_sign": {"agree": 2, "disagree": 0}, "on_each_pair's_order": {"agree": 1, "disagree": 0}, "mean_difference": -0.01, "mean_absolute_difference_as_percent_of_the_mean_size": 1.8, "mean_absolute_difference_in_changes_between_members_as_percent_of_their_mean_size": 0.0}}}]}